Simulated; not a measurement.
{"formula": "Sc4GaSnC2", "space_group": "P-6m2", "property": "electric field gradients and quadrupole couplings", "method": {"name": "r²SCAN", "program": "dft", "known_error": "In our tests on 74 crystals, 83 quadrupole couplings of various elements lay typically 10% from the measured ones, and within 25% four times in five, though small ones can be far off."}, "notes": ["The gradients are for atoms at rest. Vzz is the tensor's principal value of largest size. A coupling is the size of eQVzz/h, for the isotope's tabulated quadrupole moment Q (Stone, IAEA, INDC(NDS)-0833, 2021). A site's number counts its element's sites in the structure's order.", "Spin–orbit coupling is left out, which can move the gradients at and beside Sn. In our tests it moved some heavy elements' by next to nothing, and Bi's in Bi₂Se₃ by over half."], "caution": "Some of these results are doubtful; see the notes after them.", "values": {"sites": {"Sc1": {"Vzz_1e21_V_per_m2": 1.91, "asymmetry": 0.0, "isotope": "45Sc", "quadrupole_coupling_size_MHz": 10.1, "highest_NQR_line_MHz": 2.17}, "Sc2": {"Vzz_1e21_V_per_m2": 0.46, "asymmetry": 0.0, "isotope": "45Sc", "quadrupole_coupling_size_MHz": 2.43, "highest_NQR_line_MHz": 0.52}, "Ga": {"Vzz_1e21_V_per_m2": -20.6, "asymmetry": 0.0, "Vzz_axis": "along c", "isotope": "69Ga", "quadrupole_coupling_size_MHz": 85.0, "highest_NQR_line_MHz": 42.5}, "Sn": {"Vzz_1e21_V_per_m2": -38.8, "asymmetry": 0.0}, "C": {"Vzz_1e21_V_per_m2": 0.51, "asymmetry": 0.0}}}, "structure": {"cell": {"a": 3.339, "c": 14.681}, "sites": [["Sc", "2g", 0, 0, 0.326], ["Sc", "2h", "1/3", "2/3", 0.159], ["Ga", "1a", 0, 0, 0], ["Sn", "1d", "1/3", "2/3", 0.5], ["C", "2i", "2/3", "1/3", 0.246]], "relaxed_in": "r²SCAN", "starting_structure": "a calculated one from the Open Quantum Materials Database"}, "ground_state": {"method": "r²SCAN", "program": "dft", "energy_above_hull_meV_per_atom": 48, "magnetic_order": "none"}, "notes_on_the_results": {"notes": ["By Löwdin's projections, Ga's p orbital along the axis of Vzz holds 1.18 electrons, and the two across it 0.60 each on average. These counts move charge from anions to cations, so they compare only between sites with like neighbours, and to about 0.03 electron. In our tests such counts followed large changes of a gradient, but not always those of about 10%.", "At Sc1, Sc2, Sn and C, a coarser mesh of k-points may change the gradient by up to a quarter, or by 0.04 × 10²¹ V/m² where it is small."]}, "run_times": {"this_property": ["r²SCAN single point with electric field gradients (8 atoms, 3,456 k-points): 13 s on 16 vCPUs (AMD EPYC).", "r²SCAN single point with electric field gradients (8 atoms, 1,805 k-points): 29 s on 4 vCPUs (AMD EPYC).", "r²SCAN single point (8 atoms, 900 k-points): 27 s on 4 vCPUs (AMD EPYC).", "Together these used 7.2 vCPU-minutes."]}}